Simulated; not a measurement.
{"title": "H₂O breaking the last Si–Ge back bond of (*Ge)SiF₃, on Ge(111), with one H on each top Ge atom", "sort": "cleavage of the last back bond", "process": "chemical etching, by neutral molecules or atoms in a vacuum, with no ions, light or solvent", "equation": "(*Ge)SiF₃ + H₂O(g) → *GeH + SiF₃(OH)(g)", "notation": "A star marks an atom that is bound to the rest of the solid, a dot a dangling bond, and (g) one molecule or atom in the gas.", "surface": "Ge(111), with one H on each top Ge atom. In place of one H, a further Si atom with F, F and F was bound to the surface.", "molecules": ["H₂O, water"], "series": [{"series": "A molecule breaks one of a surface atom's bonds (the proton's relay: none; the surface: Ge(111), with one H on each top Ge atom; the site: 1; the bond: to *Ge (a back bond); the atom's end groups: F₃; the atom's bonds to the solid: 1; the added atom: Si)", "what_changes": "the etchant", "here": "H₂O"}, {"series": "A molecule breaks one of a surface atom's bonds (the etchant: H₂O; the proton's relay: none; the surface: Ge(111), with one H on each top Ge atom; the site: 1; the bond: to *Ge (a back bond); the atom's bonds to the solid: 1; the added atom: Si)", "what_changes": "the atom's end groups", "here": "F₃"}], "method": {"slab": "The slab was cut from the bulk crystal, with 3 bilayers and an H-capped back. The lowest bilayer and its H are held. For this record DFT relaxed all but the 27 held atoms of the slab's 75 (Ge₅₄SiH₁₇F₃), in a periodic cell of 12.00 by 12.00 Å at 120° (1.25 nm²) that is 27.5 Å high. The cell's sides and the held atoms' places were set beforehand, with our DFT code, another plane-wave PAW code.", "dft": "Plane-wave PAW DFT in VASP 6.6.1, with a cutoff of 500 eV, a 2×2 mesh of k-points shifted from Γ by 0.5 and 0.5 of a step, Gaussian smearing of 0.01 eV and a dipole correction. Each gas is one molecule in a box, at the same cutoff. The PAW datasets are VASP's F_GW_new, Ge_GW, Ge_d, H_GW, O_GW_new and Si, whose projectors are applied in real space on slabs. Of an element's two, the one with the d shell as valence is for its atoms in the bonds that the search named, those that leave, those bound to N, O or F before the step, and a gas's. Structures were converged on r²SCAN+rVV10's own forces, to 0.045 eV/Å unless a doubt says otherwise, by our optimiser, in which a learned potential only chooses the next point. Each energy is then a single point from a fresh start, with its total moment held at a whole number. Where a closed shell on a slab had orbitals that polarise easily, or a narrow gap, a start with opposed moments was tried too, and a triplet if that won, if the gap was narrow or, in r²SCAN+rVV10, if one atom had filled and empty levels close together. A molecule with a small gap was tried at other total moments. Other methods began from r²SCAN+rVV10's moments, and on a slab kept an open shell's total. The lowest state is given, and that search can miss a lower one. The values in HSE06-D3(BJ), rev-vdW-DF2 and RPBE are such single points on r²SCAN+rVV10's structures, and not those methods' own minima or saddles. RPBE has no dispersion term, so can put a state that dispersion binds, as it does a large adsorbed molecule, far too high. Short launches in RPBE start each run, seed its spins, and print the charges of r²SCAN+rVV10's orbitals, which they then hold still. Their energies and forces, of which VASP can warn, aren't used. HSE06's exact exchange is on VASP's coarser grid (PRECFOCK = Fast), which by an estimate puts about 1% of such cases off by 0.02 to 0.05 eV, or over 10% of a small value.", "search": "Paths were searched with the potential PET-MAD (PET-MAD-S 1.6, learned from r²SCAN without spin), with D3(BJ) added. From 1 choice of reacting atoms it relaxed 110 poses with the bonds half made, tried to climb from 16 of them to saddles, and drove the bonds from 10 other starts, and found 26 paths, repeats included. 6 of the lowest paths were then tried in DFT. The record gives one that runs downhill from the gas if there is one, and otherwise the lowest, preferring those without side reactions. Each saddle has a negative curvature in DFT, and was followed down on both sides. A lower path, or another reaction altogether, may exist. Any barrier between the gas and the path's start wasn't searched for in DFT. Beside those counts, a second search from 34 new starts, with another learned potential, offered DFT one further path. The path that is given came from it. The lowest product was also sought by a second search, from new starts.", "clusters": "A value “on a cluster” is the slab's in HSE06-D3(BJ), plus the named method's less HSE06-D3(BJ)'s on H11F3Ge4OSi, which is cut from each structure around the reacting atoms, with H on its 9 cut bonds. A gas is its own cluster. Those runs are PySCF's, all-electron and scalar-relativistic (X2C), with density fitting and no counterpoise correction. The functionals are in x2c-TZVPPall with added diffuse functions, and the VV10 and rVV10 terms are evaluated on densities that were converged without them. Whatever the cluster leaves out, such as most of a molecule's binding by dispersion, stays the hybrid's. As a test of the cut, the change from r²SCAN+rVV10 to HSE06-D3(BJ) in the barrier differs by 0.02 eV between cluster and slab, or 1% of that value. In six steps of deposition, ωB97M-V's values on a cluster lay a mean 0.07 eV (6%) from its values on the whole slab in our DFT code, mostly binding more, and 0.19 eV (25%) for one adsorption.", "zero_point_terms": "They are harmonic, from the vibrations of 11 atoms at and around the reacting bonds, with all the others held. DFT's are from central differences of 0.03 Å, which soften the turning of an X–H, so that a free H₂'s or HF's reads up to about 200i cm⁻¹. "}, "known_errors": ["Where 17 saddles from the same search were set against experiments, mostly for small molecules on silicon and metals, r²SCAN+rVV10's energy from the gas was off by 0.38 eV on average (70% of their mean size), and too low in 16. Against seven measured activation energies of eliminations from silanes, halodisilanes and germanes in the gas, r²SCAN+rVV10 with zero-point terms was off by 0.18 eV on average (8%), and missed our mark on the changes between like reactions (0.28 eV off, or about 100% of their mean size). On those molecules ωB97M-V (7%) and CCSD(T) (5%) met our marks. The highest step of one atom's removal didn't predict the measured activation energies of eight whole etches of Si and SiO₂, and missed our mark. Three of those, all by halogens or their atoms, had a stage for which no path to a stable product was found, and the other five were off by 0.8 eV on average (about 80%). These checks, and any counts of repeated searches, are from calculations in our DFT code, another code. The quickest 26 of 28 steps that were searched afresh in both codes had the same sort of outcome, though in one a search found only a part of the path. Their r²SCAN+rVV10 barriers and other energies differed by a mean 0.018 eV (under 2%), and by at most 0.05 eV but for two reaction energies (0.13 and 0.28 eV), whose searches probably found different products. The other 2 weren't compared.", "In a random 44 steps with a whole barrier, a harder search from another seed moved that by a mean 0.04 eV (3%), and lowered no highest saddle by over 0.05 eV, but in two it found only a barrier 0.3 or 0.5 eV (5 or 48%) higher. Of eight with a partial or stray path, it lowered one by 1.05 eV (75% of those barriers' mean). Of 11 with no barrier, it gave a saddle in one. ", "Energies are electronic ones, extrapolated to no smearing, with no zero-point, thermal or entropy terms and no spin–orbit coupling. They hold for this slab and coverage, and the slab's size wasn't varied for this case."], "reacting_bonds": {"mechanism_searched": "The reacting Si atom gains OH, and the Ge atom from which it parts gains H.", "site_and_mechanism": "directly", "bonds_to_form": ["Si72–O76", "Ge46–H77"], "bonds_to_break": ["O76–H77", "Si72–Ge46"]}, "outcome": "One saddle was found on the path.", "values": [{"quantity": "barrier", "definition": "The energy of the saddle less that of the path's start.", "eV": {"r²SCAN+rVV10": 1.33, "HSE06-D3(BJ)": 1.46, "rev-vdW-DF2": 1.28, "RPBE": 1.34, "ωB97M-V on a cluster": 1.55}, "agreement": "The slab's 3 methods with dispersion span 0.18 eV, or 14% of r²SCAN+rVV10's value.", "zero_point_term_to_add_eV": {"r²SCAN+rVV10": -0.1}}, {"quantity": "saddle's energy from the gas", "definition": "The energy of the saddle less that of the reactants apart. It's negative where the saddle lies below the gas's level.", "eV": {"r²SCAN+rVV10": 1.09, "HSE06-D3(BJ)": 1.29, "rev-vdW-DF2": 1.11, "RPBE": 1.49, "ωB97M-V on a cluster": 1.35}, "agreement": "The slab's 3 methods with dispersion agree on the sign, and span 0.20 eV, or 18% of r²SCAN+rVV10's value. RPBE, without dispersion, has the same sign as r²SCAN+rVV10.", "zero_point_term_to_add_eV": {"r²SCAN+rVV10": -0.04}}, {"quantity": "reverse barrier", "definition": "The energy of the saddle less that of the path's end.", "eV": {"r²SCAN+rVV10": 2.11, "HSE06-D3(BJ)": 2.14, "rev-vdW-DF2": 1.94, "RPBE": 2.18, "ωB97M-V on a cluster": 2.33}, "agreement": "The slab's 3 methods with dispersion span 0.20 eV, or 9% of r²SCAN+rVV10's value.", "zero_point_term_to_add_eV": {"r²SCAN+rVV10": -0.04}}, {"quantity": "largest rise", "definition": "Each method's own largest rise from one state to a later one, between the reactants and the products, among the states that it calculated. In r²SCAN+rVV10 it's from the path's start to the saddle.", "eV": {"r²SCAN+rVV10": 1.33, "HSE06-D3(BJ)": 1.46, "rev-vdW-DF2": 1.28, "RPBE": 1.49, "ωB97M-V on a cluster": 1.55}, "agreement": "The slab's 3 methods with dispersion span 0.18 eV, or 14% of r²SCAN+rVV10's value.", "zero_point_term_to_add_eV": {"r²SCAN+rVV10": -0.1}}, {"quantity": "adsorption energy", "definition": "The energy of the path's start less that of the reactants apart. It's negative where the gas binds, before it reacts. Only places near the reacting sites were searched.", "eV": {"r²SCAN+rVV10": -0.24, "HSE06-D3(BJ)": -0.17, "rev-vdW-DF2": -0.17, "RPBE": 0.15, "ωB97M-V on a cluster": -0.19}, "agreement": "The slab's 3 methods with dispersion agree on the sign, and span 0.07 eV, or 29% of r²SCAN+rVV10's value. RPBE, without dispersion, has the opposite sign to r²SCAN+rVV10.", "zero_point_term_to_add_eV": {"r²SCAN+rVV10": 0.06}}, {"quantity": "reaction energy", "definition": "The energy of the products apart less that of the reactants apart. It's negative where the step releases energy. The surface after was relaxed from this path's end, and may not be in its lowest form.", "eV": {"r²SCAN+rVV10": -0.78, "HSE06-D3(BJ)": -0.56, "rev-vdW-DF2": -0.6, "RPBE": -0.78, "ωB97M-V on a cluster": -0.71}, "agreement": "The slab's 3 methods with dispersion agree on the sign, and span 0.22 eV, or 28% of r²SCAN+rVV10's value. RPBE, without dispersion, has the same sign as r²SCAN+rVV10.", "zero_point_term_to_add_eV": {"r²SCAN+rVV10": -0.02}}, {"quantity": "reaction energy before anything leaves", "definition": "The energy of the path's end less that of the reactants apart.", "eV": {"r²SCAN+rVV10": -1.01, "HSE06-D3(BJ)": -0.85, "rev-vdW-DF2": -0.83, "RPBE": -0.69, "ωB97M-V on a cluster": -0.98}, "agreement": "The slab's 3 methods with dispersion agree on the sign, and span 0.18 eV, or 18% of r²SCAN+rVV10's value. RPBE, without dispersion, has the same sign as r²SCAN+rVV10.", "zero_point_term_to_add_eV": {"r²SCAN+rVV10": 0.0}}, {"quantity": "desorption energy of what leaves", "definition": "The energy of the products apart less that of the path's end. It includes the surface's relaxation afterwards, and no barrier to it was searched for.", "eV": {"r²SCAN+rVV10": 0.23, "HSE06-D3(BJ)": 0.28, "rev-vdW-DF2": 0.23, "RPBE": -0.09, "ωB97M-V on a cluster": 0.26}, "agreement": "The slab's 3 methods with dispersion agree on the sign, and span 0.05 eV, or 22% of r²SCAN+rVV10's value. RPBE, without dispersion, has the opposite sign to r²SCAN+rVV10.", "zero_point_term_to_add_eV": {"r²SCAN+rVV10": -0.02}}], "rate_constants": {"about": "log₁₀ of rates in s⁻¹ over one saddle at one site, by harmonic transition-state theory. Each takes its method's energies, and r²SCAN+rVV10's quantum vibrations of the atoms that the zero-point terms cover, with those under 50 cm⁻¹ raised to that. The spread is that of the methods with dispersion. It isn't the whole error, since tunnelling, other paths, anharmonic motion and the other atoms' entropy are left out. None is given where a barrier is too low for the theory, or from a molecule that the method binds by under 3kT. They haven't been checked against measurements, and aren't rates of growth or etching.", "tables": [{"of": "From the gas over the saddle. It's for a free site and an ideal gas at 1 Torr, and holds while adsorbed molecules mostly desorb again. None is given where they would mostly fill the site.", "rates": [{"celsius": 25, "log10_per_second": {"r²SCAN+rVV10": -15.2, "HSE06-D3(BJ)": -18.5, "rev-vdW-DF2": -15.4, "RPBE": -21.9, "ωB97M-V on a cluster": -19.6}, "spread_in_decades": 4.4}, {"celsius": 250, "log10_per_second": {"r²SCAN+rVV10": -7.7, "HSE06-D3(BJ)": -9.6, "rev-vdW-DF2": -7.8, "RPBE": -11.5, "ωB97M-V on a cluster": -10.2}, "spread_in_decades": 2.5}, {"celsius": 600, "log10_per_second": {"r²SCAN+rVV10": -3.5, "HSE06-D3(BJ)": -4.7, "rev-vdW-DF2": -3.6, "RPBE": -5.8, "ωB97M-V on a cluster": -5.0}, "spread_in_decades": 1.5}]}, {"of": "From the path's start over the saddle. The molecule can desorb instead, so this doesn't rank gases by how readily they react.", "rates": [{"celsius": 25, "log10_per_second": {"r²SCAN+rVV10": -9.0, "HSE06-D3(BJ)": -11.1, "rev-vdW-DF2": -8.1, "RPBE": null, "ωB97M-V on a cluster": -12.6}, "spread_in_decades": 4.5}, {"celsius": 250, "log10_per_second": {"r²SCAN+rVV10": -0.2, "HSE06-D3(BJ)": null, "rev-vdW-DF2": null, "RPBE": null, "ωB97M-V on a cluster": null}}]}, {"of": "Backwards from the path's end over the saddle. The molecule can desorb instead, so this doesn't rank gases by how readily they react.", "rates": [{"celsius": 25, "log10_per_second": {"r²SCAN+rVV10": -23.0, "HSE06-D3(BJ)": -23.5, "rev-vdW-DF2": -20.1, "RPBE": null, "ωB97M-V on a cluster": -26.8}, "spread_in_decades": 6.7}, {"celsius": 250, "log10_per_second": {"r²SCAN+rVV10": -7.9, "HSE06-D3(BJ)": -8.2, "rev-vdW-DF2": -6.3, "RPBE": null, "ωB97M-V on a cluster": -10.1}, "spread_in_decades": 3.8}, {"celsius": 600, "log10_per_second": {"r²SCAN+rVV10": null, "HSE06-D3(BJ)": -0.1, "rev-vdW-DF2": null, "RPBE": null, "ωB97M-V on a cluster": -1.2}}]}]}, "notes": ["A separate search over sites and conformers found no product of this equation alone that lies more than 0.05 eV below this path's."], "states": {"about": "All of these are r²SCAN+rVV10's, unless a key names another method. An atom's number is its place in the cell, and a bonded neighbour is any atom within about 1.3 times the sum of the covalent radii, which at a saddle can be a mere contact. Energies count from the surface before the step, with any arriving gas far away. An imaginary wavenumber is from DFT's curvature along a direction that the optimiser's model gave, so its size is roughly a lower limit. Stiff vibrations are the harmonic ones above 1300 cm⁻¹, of the atoms around the reacting bonds alone. A slab's gap and edges are those of the whole thin slab at its k-points, surface states and underside included, so they aren't the material's own. Those points omit Γ, so they can overstate even the slab's gap, and serve only to compare states. Where a molecule has no bound empty level, its LUMO is a state of its box. The dipole is the whole cell's, and is positive where its positive end is on top. Bader's charges are left out where their basins were doubtful, and on a slab with covalent bonds between like atoms, where their signs can mislead. Hirshfeld's are on another scale, and are usually several times smaller. ", "in_order": [{"state": "the surface before the step", "is": "a minimum", "lengths_Å": {"Si72–Ge46": 2.35}, "bonded_neighbours_Å": {"Ge46": "Si72 2.35, Ge39 2.44, Ge40 2.44, Ge37 2.44", "Si72": "F74 1.58, F75 1.58, F73 1.58, Ge46 2.35"}, "hirshfeld_charges_e": {"Ge46": -0.02, "Si72": 0.48}, "gap_eV": {"r²SCAN+rVV10": 1.49, "HSE06-D3(BJ)": 1.82}, "band_edges_from_the_vacuum_eV": {"r²SCAN+rVV10": {"highest_filled": -5.08, "lowest_empty": -3.59}, "HSE06-D3(BJ)": {"highest_filled": -5.27, "lowest_empty": -3.45}}, "dipole_e_Å": -0.27}, {"state": "the arriving gas", "is": "a molecule of H₂O", "lengths_Å": {"O76–H77": 0.96}, "stiff_vibrations_per_cm": [1629, 3778, 3882], "bonded_neighbours_Å": {"O76": "H77 0.96, H78 0.96", "H77": "O76 0.96"}, "hirshfeld_charges_e": {"O76": -0.31, "H77": 0.15}, "homo_lumo_gap_eV": {"r²SCAN+rVV10": 7.19, "HSE06-D3(BJ)": 7.95}}, {"state": "the path's start", "is": "a minimum", "energy_eV": -0.24, "lengths_Å": {"Si72–O76": 3.17, "Ge46–H77": 4.27, "O76–H77": 0.96, "Si72–Ge46": 2.36}, "stiff_vibrations_per_cm": [1629, 3743, 3844], "bonded_neighbours_Å": {"Ge46": "Si72 2.36, Ge37 2.44, Ge39 2.45, Ge40 2.45", "Si72": "F75 1.59, F74 1.59, F73 1.59, Ge46 2.36", "O76": "H77 0.96, H78 0.96", "H77": "O76 0.96"}, "hirshfeld_charges_e": {"Ge46": -0.01, "Si72": 0.47, "O76": -0.27, "H77": 0.15}, "gap_eV": {"r²SCAN+rVV10": 1.49, "HSE06-D3(BJ)": 1.82}, "dipole_e_Å": 0.01}, {"state": "the saddle", "is": "a saddle", "energy_eV": 1.09, "lengths_Å": {"Si72–O76": 1.74, "Ge46–H77": 1.97, "O76–H77": 1.11, "Si72–Ge46": 3.0}, "angles_deg": {"H77–O76–Si72": 94, "Ge46–Si72–O76": 72, "O76–H77–Ge46": 149, "Si72–Ge46–H77": 45}, "imaginary_wavenumber_per_cm": 665, "stiff_vibrations_per_cm": [1829, 3538], "bonded_neighbours_Å": {"Ge46": "Ge40 2.44, Ge39 2.44, Ge37 2.48", "Si72": "F74 1.57, F73 1.57, F75 1.59, O76 1.74", "O76": "H78 0.98, H77 1.11, Si72 1.74", "H77": "O76 1.11"}, "hirshfeld_charges_e": {"Ge46": -0.07, "Si72": 0.6, "O76": -0.14, "H77": 0.08}, "gap_eV": {"r²SCAN+rVV10": 1.46, "HSE06-D3(BJ)": 1.8}, "dipole_e_Å": 0.17}, {"state": "the path's end", "is": "a minimum", "energy_eV": -1.01, "lengths_Å": {"Si72–O76": 1.6, "Ge46–H77": 1.54, "O76–H77": 3.06, "Si72–Ge46": 4.35}, "stiff_vibrations_per_cm": [2064, 3761], "bonded_neighbours_Å": {"Ge46": "H77 1.54, Ge40 2.43, Ge39 2.44, Ge37 2.44", "Si72": "F74 1.57, F75 1.57, F73 1.58, O76 1.60", "O76": "H78 0.96, Si72 1.60", "H77": "Ge46 1.54"}, "hirshfeld_charges_e": {"Ge46": 0.05, "Si72": 0.64, "O76": -0.28, "H77": -0.06}, "gap_eV": {"r²SCAN+rVV10": 1.49, "HSE06-D3(BJ)": 1.82}, "dipole_e_Å": -0.27}, {"state": "the surface after the step", "is": "a minimum", "lengths_Å": {"Ge46–H77": 1.54}, "stiff_vibrations_per_cm": [2037], "bonded_neighbours_Å": {"Ge46": "H77 1.54, Ge40 2.44, Ge39 2.44, Ge37 2.44", "H77": "Ge46 1.54"}, "hirshfeld_charges_e": {"Ge46": 0.05, "H77": -0.06}, "gap_eV": {"r²SCAN+rVV10": 1.49, "HSE06-D3(BJ)": 1.82}, "band_edges_from_the_vacuum_eV": {"r²SCAN+rVV10": {"highest_filled": -4.69, "lowest_empty": -3.2}, "HSE06-D3(BJ)": {"highest_filled": -4.87, "lowest_empty": -3.05}}, "dipole_e_Å": 0.0}, {"state": "the leaving gas", "is": "a molecule of SiHOF₃", "lengths_Å": {"Si72–O76": 1.6}, "stiff_vibrations_per_cm": [3871], "bonded_neighbours_Å": {"Si72": "F73 1.56, F75 1.57, F74 1.57, O76 1.60", "O76": "H78 0.96, Si72 1.60"}, "hirshfeld_charges_e": {"Si72": 0.65, "O76": -0.29}, "homo_lumo_gap_eV": {"r²SCAN+rVV10": 8.53, "HSE06-D3(BJ)": 9.32}}]}, "structures": {"about": "Positions in Å of the reacting groups and the atoms that hold them, with the vacuum along +z. The minima and saddles are r²SCAN+rVV10's. The slab is periodic in its plane, so two bonded atoms may be printed a cell apart.", "the path's start": "Ge37 1.98 8.10 14.13; Ge39 4.00 4.61 14.05; Ge40 6.01 8.09 14.05; Ge46 4.00 6.93 14.84; Si72 4.30 6.77 17.17; F73 3.20 5.94 17.96; F74 5.66 6.01 17.45; F75 4.46 8.16 17.93; O76 1.58 8.32 17.66; H77 1.43 7.53 18.20; H78 2.14 8.88 18.19", "the saddle": "Ge37 2.06 8.06 14.02; Ge39 4.00 4.65 14.08; Ge40 5.97 8.08 14.10; Ge46 4.03 6.91 15.02; Si72 4.10 6.55 17.99; F73 4.13 5.03 17.59; F74 5.44 7.35 17.94; F75 3.78 6.45 19.54; O76 2.67 7.47 17.61; H77 2.84 7.40 16.51; H78 1.79 7.26 17.98", "the path's end": "Ge37 2.01 8.09 14.07; Ge39 4.00 4.61 14.07; Ge40 6.00 8.09 14.05; Ge46 4.01 6.92 14.84; Si72 2.43 6.81 18.89; F73 2.25 5.50 18.04; F74 3.96 7.05 19.16; F75 1.74 6.55 20.27; O76 1.84 8.11 18.14; H77 4.05 6.94 16.38; H78 1.05 8.01 17.61"}, "run_times": ["relaxations with the learned potential PET-MAD and D3(BJ) (75 atoms): 38 s on 8 vCPUs (AMD EPYC).", "search for the step's paths with the learned potential PET-MAD and D3(BJ) (78 atoms): 932 s on 16 vCPUs (Intel Xeon).", "starts for a second search with the learned potential PET-MAD and D3(BJ) (78 atoms): 362 s on 8 vCPUs (AMD EPYC).", "searches for saddles and their ends with a learned potential, and not DFT (78 atoms): 68 s on one shared H100.", "single points on a second search's paths with the learned potential PET-MAD and D3(BJ) (78 atoms): 56 s on 4 vCPUs (AMD EPYC).", "search for the lowest product with the learned potential PET-MAD and D3(BJ) (78 atoms): 114 s on 16 vCPUs (Intel Xeon).", "first guesses at the step's saddles with the learned potential PET-MAD and D3(BJ) (78 atoms): 247 s on 16 vCPUs (AMD EPYC).", "relaxations with a learned potential, and not DFT (72 atoms): 13 s on one shared H100.", "checks of the proposed structures with the learned potential PET-MAD and D3(BJ) (78 atoms): 43 s on 8 vCPUs (Intel Xeon).", "single points of a molecule or a capped cluster in HSE06-D3(BJ), ωB97M-V, r²SCAN+rVV10, in a triple-zeta basis, in PySCF, 4 runs (17 to 20 atoms): 120 to 139 s each on 16 vCPUs (AMD EPYC).", "single points of a molecule or a capped cluster in HSE06-D3(BJ), ωB97M-V, r²SCAN+rVV10, in a triple-zeta basis, in PySCF, 3 runs (3 to 14 atoms): 12 to 57 s each on 8 vCPUs (AMD EPYC, Intel Xeon)."]}